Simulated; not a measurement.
{"formula": "RuIrSb6", "space_group": "C2/m", "property": "electric field gradients and quadrupole couplings", "method": {"name": "r²SCAN+rVV10", "program": "dft", "known_error": "These runs use's own PAW data, which differ from the ground state's."}, "notes": ["The gradients are for atoms at rest. Vzz is the tensor's principal value of largest size. A coupling is the size of eQVzz/h, for the isotope's tabulated quadrupole moment Q (Stone, IAEA, INDC(NDS)-0833, 2021). A site's number counts its element's sites in the structure's order.", "Spin–orbit coupling is left out, which can move the gradients at and beside Ir and Sb. In our tests it moved some heavy elements' by next to nothing, and Bi's in Bi₂Se₃ by over half."], "caution": "Some of these results are doubtful; see the notes after them.", "structure": {"cell": {"a": 13.116, "b": 9.285, "c": 9.287, "beta": 134.86}, "sites": [["Ru", "4e", 0.25, 0.25, 0], ["Ir", "4f", 0.25, 0.25, 0.5], ["Sb", "4i", 0.1584, 0, 0.5046], ["Sb", "4i", 0.1605, 0, 0.8166], ["Sb", "8j", 0.0019, 0.3452, 0.6613], ["Sb", "8j", 0.1546, 0.1598, 0.1532]], "relaxed_in": "r²SCAN+rVV10", "starting_structure": "a calculated one from the Alexandria database"}, "values": {"sites": {"Ru": {"Vzz_1e21_V_per_m2": 4.26, "asymmetry": 0.14, "isotope": "101Ru", "quadrupole_coupling_size_MHz": 47.4, "highest_NQR_line_MHz": 14.2}, "Ir": {"Vzz_1e21_V_per_m2": 6.58, "asymmetry": 0.19, "Vzz_axis": "at 61° to its shortest bond (to Sb)", "isotope": "191Ir", "quadrupole_coupling_size_MHz": 130, "highest_NQR_line_MHz": 65.3}, "Sb1": {"Vzz_1e21_V_per_m2": -14.3, "asymmetry": 0.82, "isotope": "121Sb", "quadrupole_coupling_size_MHz": 188, "highest_NQR_line_MHz": 51.2}, "Sb2": {"Vzz_1e21_V_per_m2": -22.5, "asymmetry": 0.4, "isotope": "121Sb", "quadrupole_coupling_size_MHz": 295, "highest_NQR_line_MHz": 85.9}, "Sb3": {"Vzz_1e21_V_per_m2": -18.6, "asymmetry": 0.52, "isotope": "121Sb", "quadrupole_coupling_size_MHz": 244, "highest_NQR_line_MHz": 69.9}, "Sb4": {"Vzz_1e21_V_per_m2": -18.6, "asymmetry": 0.53, "isotope": "121Sb", "quadrupole_coupling_size_MHz": 244, "highest_NQR_line_MHz": 69.8}}}, "ground_state": {"method": "r²SCAN+rVV10", "program": "dft", "energy_above_hull_meV_per_atom": 43, "magnetic_order": "none"}, "notes_on_the_results": {"notes": ["By Löwdin's projections in the DFT code, Ir's d orbitals hold 8.20 electrons, and dxy + dx²−y² − (dxz + dyz)/2 − dz² is −0.07, with z along the axis of Vzz. These counts move charge from anions to cations, so they compare only between sites with like neighbours, and to about 0.03 electron. A positive imbalance makes Vzz more positive, but uneven p orbitals, which aren't counted, often outweigh it.", "The gradient at Ir is less sure than the known error says.", "At Ru, Sb1, Sb2, Sb3 and Sb4, a coarser mesh of k-points may change the gradient by up to a quarter, or by 0.04 × 10²¹ V/m² where it is small.", "Where the asymmetry is near 1, Vzz's sign and axis say little."]}, "run_times": {"this_property": ["r²SCAN+rVV10 single point with electric field gradients (16 atoms, 500 k-points): 35 s on 16 vCPUs (Intel Xeon).", "r²SCAN+rVV10 single point with electric field gradients on a coarser k-mesh as a check (16 atoms, 6×6×6 k-mesh): 83 s on 4 vCPUs (Intel Xeon).", "r²SCAN+rVV10 single point (16 atoms, 6×6×6 k-mesh): 33 s on 16 vCPUs (AMD EPYC).", "Together these used 24 vCPU-minutes."]}}